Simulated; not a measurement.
{"series": "on bare Ru(0001): MH₄ dissociates at its bond to H", "what_changes": "the central atom M", "about": "These values are gathered from the members' own records, and the series may have further members that aren't given here. A pair of members is compared in the methods that have both. The methods disagree on it if two put it in opposite orders, each by more than any stated margin, and it's otherwise too close to tell if one is within that margin. Signs are counted likewise. A percentage is null where the mean size is within the margin. Agreement between methods doesn't show that they're right.", "quantities": [{"quantity": "the largest rise on the whole way from the reactants to the products, any desorption included, in eV", "methods_and_checks": ["Plane-wave PAW DFT on slabs in the DFT code, with no zero-point terms. A learned potential proposed the structures, r²SCAN+rVV10 converged them, and any other method is a single point on those. This sort of step missed our check against measurements. Against 10 barriers from the gas to the dissociation of H₂, CH₄ and NH₃ on elemental metals, derived from experiments, r²SCAN+rVV10 was off by 0.34 eV on average (55% of their mean size), and too low in 9. Of 24 differences over 0.3 eV between those cases, r²SCAN+rVV10 had the right sign in 24, and was off by 0.26 eV (35%) on average. Most of the references are for a rigid face, where ours relaxes. That of H₂ on Ru is on the way in from the gas, where ours is a later saddle. No precursor was checked. RPBE has no dispersion term, so can put a state that dispersion binds, as it does a large adsorbed molecule, far too high. The methods' agreement is therefore also counted without it."], "members": [{"member": "Ge", "note": "No saddle was found. Its own record lists a doubt.", "r²SCAN+rVV10": 0.0}, {"member": "Si", "note": "No saddle was found. Its own record lists a doubt.", "r²SCAN+rVV10": 0.0}]}]}